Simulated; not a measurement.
{"formula": "CrW3O12", "space_group": "P1", "property": "Seebeck coefficient against doping and temperature", "of": {"carriers": "holes"}, "method": {"name": "Boltzmann equation at a constant relaxation time, on r²SCAN's bands with spin–orbit coupling", "program": "The DFT code and BoltzTraP2 26.3.1", "known_error": "In our only tests with gaps over 1 eV in r²SCAN, on three oxides and TiCoSb, whose gaps reach 2.2 eV, it fell short of all 14 measured coefficients, typically by a third."}, "notes": ["BoltzTraP2 interpolated the bands from 361 k-points that symmetry leaves distinct, and misses further points near the edges by about 2 meV.", "Each mass is that of one parabolic band with as many holes and the same conductivity or Seebeck coefficient.", "The values without an axis are for grains of all orientations side by side. In so low a symmetry the axes are the conductivity's principal ones, which are found anew at each doping and temperature.", "While one sign of carrier conducts, the coefficient depends on how the relaxation time changes with energy, and not on its length. The second set of values has scattering in proportion to the density of states, which in doped crystals missed measurements by more, nearly always falling short, and sometimes had the wrong sign.", "Doping only moves the Fermi level in the static crystal's bands, which is crude at 10²¹ per cm³. Phonon drag and polarons are left out, and whether the crystal can be so doped or so heated isn't calculated.", "The remaining notes are on the crystal's structure and ground state.", "The gap in r²SCAN is typically 20 to 30% too narrow, by our tests."], "caution": "Some of these results are doubtful; see the notes after them.", "values": {"net_doping_per_cm3": [1e+18, 1e+19, 1e+20, 1e+21], "seebeck_coefficient_microvolt_per_K": {"300 K": [710, 512, 319, 158], "600 K": [822, 624, 426, 236], "900 K": [864, 666, 468, 271]}, "seebeck_coefficient_with_scattering_by_density_of_states_microvolt_per_K": {"300 K": [621, 424, 232, 84], "600 K": [744, 546, 350, 173], "900 K": [810, 612, 415, 226]}, "seebeck_coefficient_by_axis_microvolt_per_K": {"best conducting": {"300 K": [702, 505, 311, 145], "600 K": [805, 607, 409, 219], "900 K": [848, 650, 452, 256]}, "second": {"300 K": [690, 493, 299, 144], "600 K": [826, 627, 431, 247], "900 K": [880, 681, 484, 289]}, "third": {"300 K": [817, 618, 422, 219], "600 K": [861, 663, 464, 261], "900 K": [876, 678, 479, 278]}}, "conductivity_over_relaxation_time_1e18_per_ohm_m_s": {"300 K": [0.0089, 0.089, 0.87, 8.0], "600 K": [0.0077, 0.077, 0.77, 7.4], "900 K": [0.0069, 0.069, 0.69, 6.7]}, "conductivity_over_relaxation_time_by_axis_1e18_per_ohm_m_s": {"best conducting": {"300 K": [0.015, 0.15, 1.5, 13], "600 K": [0.012, 0.12, 1.2, 11], "900 K": [0.0097, 0.097, 0.97, 9.3]}, "second": {"300 K": [0.0088, 0.088, 0.85, 6.8], "600 K": [0.007, 0.07, 0.69, 6.7], "900 K": [0.0066, 0.066, 0.66, 6.5]}, "third": {"300 K": [0.0027, 0.027, 0.29, 4.1], "600 K": [0.0043, 0.043, 0.44, 4.7], "900 K": [0.0043, 0.043, 0.43, 4.4]}}, "undoped_seebeck_coefficient_microvolt_per_K": {"900 K": 502}, "undoped_seebeck_coefficient_with_scattering_by_density_of_states_microvolt_per_K": {"900 K": 583}, "undoped_seebeck_coefficient_by_axis_microvolt_per_K": {"best conducting": {"900 K": 765}, "second": {"900 K": 296}, "third": {"900 K": 361}}, "undoped_conductivity_over_relaxation_time_1e18_per_ohm_m_s": {"900 K": 7.6e-05}, "undoped_conductivity_over_relaxation_time_by_axis_1e18_per_ohm_m_s": {"best conducting": {"900 K": 9.1e-05}, "second": {"900 K": 7.6e-05}, "third": {"900 K": 6e-05}}, "undoped_carriers_of_each_sign_per_cm3": {"900 K": 7700000000000000.0}, "fermi_level_below_the_valence_band_top_eV": {"300 K": [-0.14, -0.08, -0.02, 0.06], "600 K": [-0.36, -0.24, -0.12, 0.02], "900 K": [-0.59, -0.41, -0.23, -0.04]}, "conductivity_mass_in_electron_masses": {"300 K": [3.2, 3.2, 3.2, 3.5], "600 K": [3.7, 3.7, 3.7, 3.8], "900 K": [4.1, 4.1, 4.1, 4.2]}, "seebeck_mass_in_electron_masses": {"300 K": [5.4, 5.4, 5.5, 6.6], "600 K": [6.4, 6.4, 6.4, 6.5], "900 K": [5.9, 5.9, 5.9, 5.8]}, "highest_power_factor_over_relaxation_time_1e10_W_per_m_K2_s": {"300 K": 20, "600 K": 42, "900 K": 49}, "doping_at_that_power_factor_per_cm3": {"300 K": 1e+21, "600 K": 1e+21, "900 K": 1e+21}, "seebeck_coefficient_at_that_power_factor_microvolt_per_K": {"300 K": 158, "600 K": 236, "900 K": 271}, "gap_of_these_bands_eV": 1.97}, "structure": {"cell": {"a": 5.226, "b": 5.381, "c": 7.284, "alpha": 88.44, "beta": 89.94, "gamma": 90.11}, "sites": [["Cr", "1a", 0, 0, 0], ["W", "1a", 0.0127, 0.1208, 0.4999], ["W", "1a", 0.4882, 0.5011, 0.03], ["W", "1a", 0.4954, 0.623, 0.5312], ["O", "1a", 0.0766, 0.0767, 0.2668], ["O", "1a", 0.2016, 0.3456, 0.9892], ["O", "1a", 0.2163, 0.8072, 0.5711], ["O", "1a", 0.2714, 0.8592, 0.9802], ["O", "1a", 0.2862, 0.3048, 0.5644], ["O", "1a", 0.4299, 0.5905, 0.2765], ["O", "1a", 0.5778, 0.5771, 0.7829], ["O", "1a", 0.7022, 0.2602, 0.0708], ["O", "1a", 0.7228, 0.8685, 0.4945], ["O", "1a", 0.783, 0.3665, 0.4892], ["O", "1a", 0.8049, 0.7802, 0.064], ["O", "1a", 0.9179, 0.0669, 0.7876]], "relaxed_in": "r²SCAN", "starting_structure": "a calculated one from the Alexandria database"}, "ground_state": {"method": "r²SCAN", "program": "dft", "energy_above_hull_meV_per_atom": 60, "magnetic_order": "none"}, "notes_on_the_results": {"notes": ["The bands have a gap of 1.97 eV, against a gap of 2.00 eV without spin–orbit coupling.", "Within 0.3 eV of their top, the valence bands have maxima at Γ (one valley), at Γ (one valley, 0.06 eV lower), at the zone-boundary point k = (0.5, −0.5, 0) (one valley, 0.14 eV lower) and at Γ (one valley, 0.15 eV lower). Here k is in the reciprocal axes of the conventional cell. Valleys with a barrier of under 15 meV between them count as one.", "The undoped values hang on the gap, and the coefficient above all on the assumption that electrons and holes have the same relaxation time. At 900 K they hold only for a perfect crystal, since a real one's defects can outnumber so few carriers. At 900 K the coefficient can be tens of μV/K off, since the sums count no state over 18 kT from the Fermi level. At 300 and 600 K the gap is too wide for the sums to give them.", "The highest power factor is sought among the dopings of 10¹⁷ to 10²¹ per cm³ that give the coefficient the carriers' own sign, and leave the Fermi level within 0.5 eV of the gap. At 300, 600 and 900 K it is still rising at one of those limits."]}, "run_times": {"this_property": ["r²SCAN+SOC single point with band energies, 3 runs (16 atoms, 48 k-points): from 74 s (bands at 152 k-points) to 90 s (bands at 151 k-points) on 16 vCPUs (Intel Xeon), summing to 4.2 min.", "BoltzTraP2, band interpolation and Boltzmann transport (16 atoms, 32 bands, 361 irreducible k-points): 7 s on 4 vCPUs (AMD EPYC).", "BoltzTraP2, band interpolation and search for valleys (16 atoms, 32 bands, 361 irreducible k-points): 3 s on 4 vCPUs (AMD EPYC).", "Together these used 68 vCPU-minutes."]}}